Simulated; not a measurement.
{"formula": "Nb(S2)(P2S6)", "space_group": "Cmce", "property": "refractive index and optical absorption", "method": {"name": "r²SCAN+rVV10 by independent particles, moved to HSE06's gap, without excitons, local fields, phonons or spin–orbit coupling", "program": "dft", "known_error": "In our tests on 54 crystals with direct gaps over 1.2 eV, it missed the refractive index measured below the gap by 3% on average, while Abbe numbers were about a quarter too high, and absorption near the edge was often only half the measured."}, "notes": ["Local fields would lower the index and the absorption most for light polarised perpendicular to its layers. In our tests on four layered semiconductors, that index less the one within the layers was 0.2 to 0.6 too high, so a large birefringence may be half the real one, and a small one many times too small or of the wrong sign.", "The onsets share the error of HSE06's gap. In our tests on 150 semiconductors to which it gave 1 to 4 eV, HSE06 missed the measured gap by 0.3 eV on average, and was up to about 1 eV too narrow in ionic ones.", "Coordinates of k are in the reciprocal axes of the conventional cell.", "The remaining notes are on the crystal's structure and ground state.", "A real form can lie above another if it is made at high pressure or temperature. DFT can also misrank two forms, as r²SCAN puts rutile above anatase, and hcp Co above bcc.", "The gap in r²SCAN+rVV10 is typically 20 to 30% too narrow, by our tests."], "caution": "Some of these results are doubtful; see the notes after them.", "structure": {"cell": {"a": 20.206, "b": 11.619, "c": 9.576}, "sites": [["Nb", "8d", 0.0705, 0, 0], ["P", "16g", 0.1889, 0.1862, 0.0162], ["S", "8f", 0, 0.014, 0.7845], ["S", "8f", 0, 0.143, 0.1253], ["S", "16g", 0.113, 0.1896, 0.8822], ["S", "16g", 0.1668, 0.0754, 0.1673], ["S", "16g", 0.2178, 0.1476, 0.5778]], "relaxed_in": "r²SCAN+rVV10", "starting_structure": "a measured one from the Crystallography Open Database"}, "values": {"refractive_index_at_long_wavelengths": 2.32, "electronic_permittivity": 5.4, "refractive_index_at_589_nm": 2.47, "refractive_index_at_589_nm_by_polarisation": {"along a": 2.64, "along b": 2.45, "along c": 2.31}, "birefringence_at_long_wavelengths": 0.248, "birefringence_at_589_nm": 0.336, "abbe_number": null, "onset_of_direct_absorption_at_1_per_μm_eV": 2.45, "onset_above_band_gap_eV": 0.19, "onset_of_direct_absorption_at_10_per_μm_eV": 3.42, "direct_absorption_at_589_nm_per_μm": 0, "efficiency_of_an_ideal_solar_cell_0.5_μm_thick_by_direct_absorption_percent": 8.1}, "ground_state": {"method": "r²SCAN+rVV10", "program": "dft", "energy_above_hull_meV_per_atom": 10, "magnetic_order": "none"}, "notes_on_the_results": {"notes": ["Every transition is moved up by 0.70 eV, which makes the least direct gap 2.32 eV, as in HSE06. The band gap in HSE06 is 2.25 eV, and without phonons nothing is absorbed between the two.", "The transition across r²SCAN+rVV10's least direct gap, at a point near k = (0, 0.25, 0), is weak: its Kane energy 2|p|²/m is 0.04 eV, as a mean over polarisations (0.11 along a, 0.00 along b and 0.00 along c). That is summed over the 2 transitions within about 0.03 eV of the lowest. The first transition at that point whose mean Kane energy is 1 eV or more lies 1.44 eV higher.", "Some polarisation reaches 1 per μm at 2.32 eV, but from 2.58 to 2.93 eV none does, and only at 3.09 eV do they all. By axis, it is first reached at 2.32 eV along a, 2.94 eV along b and 3.07 eV along c. In between, the strongest absorption falls back to 0.03 per μm, at 2.86 eV.", "Up to 9 eV, the mean ε₂, smoothed, has peaks of 4.1 at 3.9 eV, 6.8 at 6.0 eV and 5.1 at 7.5 eV.", "The mean index rises by 0.0999 from 656 to 486 nm, for an Abbe number of 14.7, which doesn't count, since the crystal absorbs at or near those wavelengths.", "Sunlight (AM1.5G) offers 9.7 mA/cm² above the band gap of 2.25 eV, of which a film 500 nm thick on a mirror, with no reflection at its front, absorbs 4.6 by direct transitions. With only the radiative loss of a perfect absorber with that gap, a film's efficiency would be 8.1%.", "A weaker band lies below the main absorption, and the onset at 1 per μm may be either's.", "The remaining notes are on the crystal's structure and ground state.", "The crystal lies 10 meV per atom above another structure of this formula, a measured one (COD 1536801) in space group P-4n2."]}, "run_times": {"this_property": ["HSE06 single point with band energies (44 atoms, 6 k-points, bands at 3 k-points): 33 s on 32 vCPUs (AMD EPYC).", "r²SCAN+rVV10 single point with independent-particle optics, 2 runs (44 atoms, 16 k-points): 40 s (1 k-point for the optics, 96 empty bands) and 13 min (222 empty bands) on 16 vCPUs (AMD EPYC).", "Together these used 3.9 vCPU-hours."]}}